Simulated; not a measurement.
{"formula": "K8I3Br4", "space_group": "C2/m", "property": "a calculation that gave no result", "of": {"calculation": "magnetocrystalline anisotropy", "settings": {"functional": "r2SCAN", "self-consistent": false}}, "method": {"name": "magnetocrystalline anisotropy, for the crystal as relaxed in r²SCAN+rVV10", "program": "dft"}, "notes": ["The remaining notes are on the crystal's structure and ground state.", "r²SCAN+rVV10 can choose the wrong magnetic order, or give one to a crystal that really has none."], "caution": "The crystal's structure or ground state is in some doubt; see the notes after the results.", "structure": {"cell": {"a": 13.536, "b": 13.543, "c": 9.568, "beta": 134.92}, "sites": [["K", "4g", 0, 0.2563, 0], ["K", "4h", 0, 0.2523, 0.5], ["K", "4i", 0.2575, 0, 0.5117], ["K", "4i", 0.2596, 0, 0.0064], ["I", "2a", 0, 0, 0], ["I", "4e", 0.25, 0.25, 0], ["Br", "2b", 0, 0.5, 0], ["Br", "2d", 0, 0.5, 0.5], ["Br", "4f", 0.25, 0.25, 0.5]], "relaxed_in": "r²SCAN+rVV10", "starting_structure": "a calculated one from the Alexandria database"}, "ground_state": {"method": "r²SCAN+rVV10", "program": "dft", "energy_above_hull_meV_per_atom": 43, "magnetic_order": "ferromagnetic", "kind_of_order_is_decided_in_this_method": false}, "notes_on_the_results": {"notes": ["The anisotropy is not settled, since in r²SCAN the moments shrink to 0.02 μB or less, from 0.02 in the ground state.", "The remaining notes are on the crystal's structure and ground state.", "The magnetic order is undecided, since a rougher run with opposed spins, which are slight within the atomic spheres, ended near or below parallel spins and wasn't followed up.", "In r²SCAN+rVV10, a gap as narrow as this crystal's is often half the real one, or less."]}, "run_times": {"this_calculation": ["r²SCAN single point with force-theorem magnetic anisotropy, stopped by an error (15 atoms, 4×4×4 k-mesh, spin-polarised): 3.1 min on 16 vCPUs (Intel Xeon).", "r²SCAN single point (15 atoms, 4×4×4 k-mesh, spin-polarised): 25 s on 16 vCPUs (Intel Xeon).", "Together these used 57 vCPU-minutes."]}}